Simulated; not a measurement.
{"formula": "NaMgMnBr5", "space_group": "C2/c", "property": "orbital make-up of the electronic states", "method": {"name": "r²SCAN+U+rVV10 (U = 1.7 eV on Mn), with Löwdin's projections of the states", "program": "our DFT code", "known_error": "In our tests on eleven compounds of Cr to Ni, VASP's U, which acts on other orbitals than our DFT code's, gave the d states 1 to 9 points more of the valence edge, in one made the lowest empty state another band's, and moved the d states' centre up by up to 0.4 eV and the anion's p down by up to 0.6 in the five where those were compared, while another choice of orbitals often changes a share by 10 to 60% of itself."}, "notes": ["Our DFT code projects the states on free atoms' orbitals, made orthogonal by Löwdin's method, and our own script averages over energy, so counts and shares are approximate.", "A shell's centre is the mean energy of the middle 80% of its filled states, over all its element's atoms, and its marks are the means around their 10% and 90% points. Its count includes its share of the bonds, so a formally empty shell has one too.", "Energies are from the valence-band top, and states are counted down to −12 eV, or −17 for Br 4p. A shell may have gaps between its marks, so its centre is a mean and needn't be a level. Weight in a distant band can pull a mark far out, and the centre too.", "The U lowers the filled states of the shell that it acts on and raises the empty ones, so these figures depend on its size.", "The shares of the highest filled and the lowest empty state are means over any states that are degenerate with them. Those within 0.3 eV can differ, since a flatter band nearby can outweigh that state.", "These states are calculated without spin–orbit coupling, which would split Br 4p.", "The remaining notes are on the crystal's structure and ground state.", "In our tests on five chlorides and bromides, the gap in r²SCAN with a U was up to 1.5 eV too narrow.", "r²SCAN+U+rVV10 can choose the wrong magnetic order, or give one to a crystal that really has none."], "caution": "Some of these results are doubtful; see the notes after them.", "structure": {"cell": {"a": 8.69, "b": 11.89, "c": 9.661, "beta": 111.91}, "sites": [["Na", "4e", 0, 0.3479, 0.25], ["Mg", "4a", 0, 0, 0], ["Mn", "4e", 0, 0.686, 0.25], ["Br", "4e", 0, 0.0901, 0.25], ["Br", "8f", 0.1427, 0.193, 0.6242], ["Br", "8f", 0.1835, 0.4367, 0.9566]], "relaxed_in": "r²SCAN+U+rVV10 (U = 1.7 eV on Mn)", "starting_structure": "a calculated one from the Alexandria database"}, "values": {"filled_shells": {"Mn 3d": {"electrons_per_atom": 5.2, "centre_eV": -2.87, "lower_mark_eV": -3.8, "upper_mark_eV": -0.7}, "Br 4p": {"electrons_per_atom": 5.7, "centre_eV": -1.62, "lower_mark_eV": -3.3, "upper_mark_eV": -0.4}}, "shares_within_0.3_eV_of_the_valence_band_top_percent": {"Br 4p": 88, "Mn 3d": 11, "the rest": 1}, "shares_within_0.3_eV_of_the_conduction_band_bottom_percent": {"Mn 3d": 46, "Br 4p": 3, "the rest": 51}, "shares_of_the_highest_filled_state_percent": {"Br 4p": 88, "Mn 3d": 10, "the rest": 1}, "shares_of_the_lowest_empty_state_percent": {"Mn 3d": 5, "Br 4p": 3, "the rest": 92}}, "ground_state": {"method": "r²SCAN+U+rVV10", "program": "our DFT code", "energy_above_hull_meV_per_atom": 86, "magnetic_order": "antiferromagnetic"}, "notes_on_the_results": {"notes": ["The rest of the states lies in shells that aren't named, such as most elements' outer s, or in no orbital, as between the atoms. At the conduction-band bottom it is so large that the named shells are a poor description. Most metals' empty p shells aren't projected on, so their neighbours' counts and shares take in part of that weight."]}, "run_times": {"this_property": ["Our DFT code, r²SCAN+U+rVV10 single point with density of states (32 atoms, 3×3×3 k-mesh, 245-point k-mesh for the density of states, spin-polarised): 8.7 min on 16 vCPUs (Intel Xeon)."]}}